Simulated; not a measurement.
{"formula": "La2ScAs2", "space_group": "P4/mbm", "property": "relaxed structure and formation energy", "method": {"name": "r²SCAN+rVV10", "program": "dft", "known_error": "On compounds with a large volume per atom in our tests, it missed measured formation enthalpies by 0.06 eV per atom and volumes by 1.7% on average. Its competing phases and elements may have used any of our builds. Put on one zero, their energies agreed within 0.13 meV per atom in nine of ten, but about one magnetic run in fifty ended in another state."}, "notes": ["A learned potential took the relaxation's first steps, and DFT finished it. No distortion of lower symmetry was looked for, except any that an order of spins or orbitals brings, so the crystal may be unstable against one.", "The hull is built from a list of measured and predicted phases of these elements, in the same method. Most of those were relaxed by a learned potential and then loosely by DFT, which in a few left the potential's cell as it was.", "In our tests the cohesive energies of 22 transition metals missed by 0.4 eV per atom on average, and a compound carries its elements' errors in proportion.", "The states at the Fermi level are averaged over about 0.1 eV.", "Our list of phases has no other structure of this formula, so none was compared."], "caution": "Some of these results are doubtful; see the notes after them.", "values": {"formation_energy_eV_per_atom": -1.386, "energy_above_hull_meV_per_atom": 81, "cohesive_energy_eV_per_atom": 5.14, "band_gap_eV": 0.0, "states_at_fermi_level_per_eV_per_atom": 0.81, "unenhanced_sommerfeld_coefficient_mJ_per_K2_per_mol_of_atoms": 1.9, "density_g_per_cm3": 6.09, "volume_Å3_per_atom": 25.79, "magnetic_order": "ferromagnetic", "kind_of_order_is_decided_in_this_method": true, "net_moment_μB_per_formula_unit": 0.61, "dimensions_of_bonding": 3, "is_polar": false, "nearest_neighbours_Å": {"Sc–As": 2.93, "La–As": 2.97}, "neighbours": {"La": "6 As (2 at 2.97 and 4 at 3.22 Å), 1 La at 3.31 Å and 4 Sc at 3.65 Å [LaAs₆ trigonal prism]", "Sc": "4 As at 2.93 Å and 8 La at 3.65 Å", "As": "2 Sc at 2.93 Å and 6 La (2 at 2.97 and 4 at 3.22 Å)"}, "lowest_mixture_of_other_formulas": [{"formula": "LaAs", "space_group": "Fm-3m", "share_of_atoms": 0.8, "formation_energy_eV_per_atom": -1.834, "structure_is_from": "the Materials Project"}, {"formula": "Sc", "share_of_atoms": 0.2}], "energy_above_that_mixture_meV_per_atom": 81}, "structure": {"cell": {"a": 7.818, "c": 4.219}, "sites": [["La", "4g", 0.1497, 0.6497, 0], ["Sc", "2b", 0, 0, 0.5], ["As", "4h", 0.3387, 0.8387, 0.5]], "relaxed_in": "r²SCAN+rVV10", "before_relaxation": {"source": "a calculated one from the Alexandria database", "space_group": "P4/mbm", "cell": {"a": 7.831, "c": 4.239}, "sites": [["La", "4g", 0.152, 0.652, 0], ["Sc", "2b", 0, 0, 0.5], ["As", "4h", 0.3415, 0.8415, 0.5]]}}, "notes_on_the_results": {"notes": ["Through its 6 As, La shares faces with 3 La, edges with 6 La and 4 Sc, and corners with 8 La (La–As–La 149°) and 4 Sc. Through its 4 As, Sc shares edges with 8 La, and corners with 8 La and 4 Sc (Sc–As–Sc 141°).", "The formation energy is relative to double hcp La, hcp Sc (ferromagnetic in r²SCAN+rVV10, unlike the real metal; the moments lower that metal by about 40 meV per Sc atom) and grey As.", "DFT often gives a metal weak moments that the real one lacks, so this one's may not be real."]}, "run_times": {"relaxation_and_ground_state": ["The learned potential PET-MAD, first guess at the structure, which DFT may not use (10 atoms): 12 s on 4 vCPUs (AMD EPYC).", "r²SCAN+rVV10 single point, 6 runs (10 atoms): from 12 s (160 k-points, light settings) to 24 s (180 k-points, spin-polarised, light settings) on 4 vCPUs (AMD EPYC), summing to 1.8 min.", "r²SCAN+rVV10 single point, 6 runs (spin-polarised): from 14 s (20 atoms, 96 k-points, light settings) to 25 s (20 atoms, 90 k-points, light settings) on 16 vCPUs (AMD EPYC), summing to 1.8 min.", "r²SCAN+rVV10 relaxation (10 atoms, 160 k-points, spin-polarised, 5 steps): 10 s on 16 vCPUs (AMD EPYC).", "r²SCAN+rVV10 single point with band energies (10 atoms, 350 k-points, bands at 108 k-points, spin-polarised): 35 s on 16 vCPUs (AMD EPYC).", "Together these used 49 vCPU-minutes."]}}